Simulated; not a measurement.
{"formula": "C18H16N4Pt", "space_group": "C2/c", "property": "electric field gradients and quadrupole couplings", "method": {"name": "r²SCAN+rVV10", "program": "dft", "known_error": "In our tests on 74 crystals, 83 quadrupole couplings of various elements lay typically 10% from the measured ones, and within 25% four times in five, though small ones can be far off."}, "notes": ["The gradients are for atoms at rest. Vzz is the tensor's principal value of largest size. A coupling is the size of eQVzz/h, for the isotope's tabulated quadrupole moment Q (Stone, IAEA, INDC(NDS)-0833, 2021). A site's number counts its element's sites in the structure's order.", "Spin–orbit coupling is left out, which can move the gradients at and beside Pt. In our tests it moved some heavy elements' by next to nothing, and Bi's in Bi₂Se₃ by over half.", "Our tests had no ²H, and no ¹⁴N in a molecule. Where water or a CH₃, NH₃ or NH₄ group turns, a measured coupling is an average, and can be far smaller.", "The remaining notes are on the crystal's structure and ground state.", "In a crystal of molecules, the gap in r²SCAN+rVV10 was typically 35 to 45% narrower than by G₀W₀ in our tests."], "structure": {"cell": {"a": 14.481, "b": 11.023, "c": 9.885, "beta": 107.29}, "sites": [["N", "8f", 0.0656, 0.1725, 0.3796], ["N", "8f", 0.168, 0.3439, 0.1085], ["H", "8f", 0.0184, 0.4662, 0.9127], ["H", "8f", 0.0648, 0.2422, 0.8663], ["H", "8f", 0.0956, 0.3381, 0.6011], ["H", "8f", 0.1108, 0.4665, 0.8233], ["H", "8f", 0.1718, 0.1258, 0.0679], ["H", "8f", 0.1782, 0.3594, 0.5049], ["H", "8f", 0.2164, 0.2875, 0.6744], ["H", "8f", 0.2197, 0.0762, 0.6839], ["Pt", "4e", 0, 0.333, 0.25], ["C", "8f", 0.0352, 0.1584, 0.8135], ["C", "8f", 0.0355, 0.064, 0.3179], ["C", "8f", 0.0367, 0.4889, 0.8173], ["C", "8f", 0.0714, 0.0473, 0.8827], ["C", "8f", 0.1056, 0.3372, 0.1599], ["C", "8f", 0.1291, 0.1765, 0.5085], ["C", "8f", 0.1412, 0.042, 0.0165], ["C", "8f", 0.1574, 0.297, 0.5764], ["C", "8f", 0.1681, 0.0688, 0.5794]], "relaxed_in": "r²SCAN+rVV10", "starting_structure": "a measured one from the Crystallography Open Database"}, "values": {"sites": {"N1": {"Vzz_1e21_V_per_m2": -4.58, "asymmetry": 0.26, "Vzz_axis": "at 58° to its shortest bond (to C)", "isotope": "14N", "quadrupole_coupling_size_MHz": 2.26, "highest_NQR_line_MHz": 1.84}, "N2": {"Vzz_1e21_V_per_m2": -8.19, "asymmetry": 0.02, "Vzz_axis": "towards a neighbouring C", "isotope": "14N", "quadrupole_coupling_size_MHz": 4.05, "highest_NQR_line_MHz": 3.06}, "H1": {"Vzz_1e21_V_per_m2": 2.93, "asymmetry": 0.02, "isotope": "2H", "quadrupole_coupling_size_MHz": 0.203, "highest_NQR_line_MHz": 0.153}, "H2": {"Vzz_1e21_V_per_m2": 2.79, "asymmetry": 0.06, "isotope": "2H", "quadrupole_coupling_size_MHz": 0.193, "highest_NQR_line_MHz": 0.148}, "H3": {"Vzz_1e21_V_per_m2": 2.8, "asymmetry": 0.03, "isotope": "2H", "quadrupole_coupling_size_MHz": 0.194, "highest_NQR_line_MHz": 0.147}, "H4": {"Vzz_1e21_V_per_m2": 2.88, "asymmetry": 0.02, "isotope": "2H", "quadrupole_coupling_size_MHz": 0.199, "highest_NQR_line_MHz": 0.15}, "H5": {"Vzz_1e21_V_per_m2": 2.74, "asymmetry": 0.05, "isotope": "2H", "quadrupole_coupling_size_MHz": 0.189, "highest_NQR_line_MHz": 0.144}, "H6": {"Vzz_1e21_V_per_m2": 2.79, "asymmetry": 0.03, "isotope": "2H", "quadrupole_coupling_size_MHz": 0.193, "highest_NQR_line_MHz": 0.146}, "H7": {"Vzz_1e21_V_per_m2": 2.75, "asymmetry": 0.04, "isotope": "2H", "quadrupole_coupling_size_MHz": 0.19, "highest_NQR_line_MHz": 0.145}, "H8": {"Vzz_1e21_V_per_m2": 2.73, "asymmetry": 0.07, "isotope": "2H", "quadrupole_coupling_size_MHz": 0.189, "highest_NQR_line_MHz": 0.145}, "Pt": {"Vzz_1e21_V_per_m2": null}, "C1": {"Vzz_1e21_V_per_m2": 2.96, "asymmetry": 0.37}, "C2": {"Vzz_1e21_V_per_m2": -2.26, "asymmetry": 0.78}, "C3": {"Vzz_1e21_V_per_m2": 2.8, "asymmetry": 0.1}, "C4": {"Vzz_1e21_V_per_m2": 2.77, "asymmetry": 0.19}, "C5": {"Vzz_1e21_V_per_m2": -5.09, "asymmetry": 0.01}, "C6": {"Vzz_1e21_V_per_m2": 3.23, "asymmetry": 0.74}, "C7": {"Vzz_1e21_V_per_m2": 4.16, "asymmetry": 0.17}, "C8": {"Vzz_1e21_V_per_m2": 1.0, "asymmetry": 0.52}, "C9": {"Vzz_1e21_V_per_m2": 2.92, "asymmetry": 0.32}}}, "ground_state": {"method": "r²SCAN+rVV10", "program": "dft", "energy_above_hull_meV_per_atom": 189, "magnetic_order": "none"}, "notes_on_the_results": {"notes": ["In 10²¹ V/m², Vzz comes out as −25.8 (asymmetry 0.08) at Pt. That isn't given as a value, since it's what is left of large parts that cancel, on which our codes have disagreed.", "By Löwdin's projections, N1's p orbital along the axis of Vzz holds 1.50 electrons, and the two across it 1.22 each on average; N2's p orbital along the axis of Vzz holds 1.50 electrons, and the two across it 1.15 each on average. These counts move charge from anions to cations, so they compare only between sites with like neighbours, and to about 0.03 electron. In our tests such counts followed large changes of a gradient, but not always those of about 10%.", "The remaining notes are on the crystal's structure and ground state.", "Its volume ends 7% smaller than in the measured structure from which it began. The calculation leaves out thermal and zero-point expansion."]}, "run_times": {"this_property": ["r²SCAN+rVV10 single point with electric field gradients (78 atoms, 48 k-points): 37 s on 16 vCPUs (Intel Xeon).", "r²SCAN+rVV10 single point (78 atoms, 48 k-points): 49 s on 16 vCPUs (Intel Xeon).", "Together these used 23 vCPU-minutes."]}}